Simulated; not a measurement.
{"formula": "Zr5P2Te4", "space_group": "R-3m", "property": "relaxed structure and formation energy", "method": {"name": "r²SCAN+rVV10", "program": "dft", "known_error": "On layered crystals in our tests, it missed measured formation enthalpies by 0.08 eV per atom and volumes by 1.9% on average. Its competing phases and elements may have used one too. Put on one zero, their energies agreed within 0.13 meV per atom in nine of ten, but about one magnetic run in fifty ended in another state."}, "notes": ["A learned potential took the relaxation's first steps, and DFT finished it. No distortion of lower symmetry was looked for, except any that an order of spins or orbitals brings, so the crystal may be unstable against one.", "The values with spin–orbit coupling rest on a further run, with no atom moved. All the others leave it out.", "The hull is built from a list of measured and predicted phases of these elements, in the same method. Most of those were relaxed by a learned potential and then loosely by DFT, which in a few left the potential's cell as it was.", "In our tests the cohesive energies of 22 transition metals missed by 0.4 eV per atom on average, and a compound carries its elements' errors in proportion.", "The states at the Fermi level are averaged over about 0.1 eV.", "A label such as Zr1 counts that element's sites, in the structure's order.", "Our list of phases has no other structure of this formula, so none was compared."], "structure": {"cell": {"a": 3.816, "c": 61.576}, "sites": [["Zr", "3a", 0, 0, 0], ["Zr", "6c", 0, 0, 0.0639], ["Zr", "6c", 0, 0, 0.4425], ["P", "6c", 0, 0, 0.2473], ["Te", "6c", 0, 0, 0.1399], ["Te", "6c", 0, 0, 0.3643]], "relaxed_in": "r²SCAN+rVV10", "before_relaxation": {"source": "a calculated one from the Materials Project", "space_group": "R-3m", "cell": {"a": 3.827, "c": 63.135}, "sites": [["Zr", "3a", 0, 0, 0], ["Zr", "6c", 0, 0, 0.063], ["Zr", "6c", 0, 0, 0.4406], ["P", "6c", 0, 0, 0.2485], ["Te", "6c", 0, 0, 0.1379], ["Te", "6c", 0, 0, 0.3637]]}}, "values": {"formation_energy_eV_per_atom": -1.279, "energy_above_hull_meV_per_atom": 26, "cohesive_energy_eV_per_atom": 5.55, "band_gap_eV": 0.0, "states_at_fermi_level_per_eV_per_atom": 0.27, "unenhanced_sommerfeld_coefficient_mJ_per_K2_per_mol_of_atoms": 0.63, "density_g_per_cm3": 6.6, "volume_Å3_per_atom": 23.53, "magnetic_order": "none", "formation_energy_with_spin_orbit_eV_per_atom": -1.275, "band_gap_with_spin_orbit_eV": 0.0, "states_at_fermi_level_with_spin_orbit_per_eV_per_atom": 0.27, "dimensions_of_bonding": 2, "is_polar": false, "nearest_neighbours_Å": {"Zr–P": 2.59, "Zr–Te": 2.91}, "neighbours": {"Zr1": "6 Te at 2.91 Å [ZrTe₆ octahedron, angles 82 to 98°]", "Zr2": "3 P at 2.59 Å and 3 Te at 3.00 Å [ZrP₃Te₃ octahedron, angles 79 to 95°]", "Zr3": "3 P at 2.62 Å and 3 Te at 2.91 Å [ZrP₃Te₃ octahedron, angles 82 to 93°]", "P": "6 Zr (3 at 2.59 and 3 at 2.62 Å)", "Te1": "3 Zr at 2.91 Å", "Te2": "6 Zr (3 at 2.91 and 3 at 3.00 Å)"}, "shortest_distances_of_other_pairs_Å": {"Zr–Zr": 3.55}, "lowest_mixture_of_other_formulas": [{"formula": "Zr4PTe4", "space_group": "C2/m", "share_of_atoms": 0.409, "formation_energy_eV_per_atom": -1.235, "structure_is_by_analogy": true}, {"formula": "Zr2PTe", "space_group": "P6_3/mmc", "share_of_atoms": 0.364, "formation_energy_eV_per_atom": -1.396, "structure_is_by_analogy": true}, {"formula": "Zr2PTe2", "space_group": "R-3m", "share_of_atoms": 0.227, "formation_energy_eV_per_atom": -1.288, "structure_is_from": "the Materials Project"}], "energy_above_that_mixture_meV_per_atom": 26}, "notes_on_the_results": {"notes": ["Through its 6 Te, Zr1 shares faces with 2 Zr, edges with 6 Zr, and corners with 12 Zr (Zr–Te–Zr 136°). Through its 3 P and 3 Te, Zr2 shares a face with 1 Zr, edges with 9 Zr, and corners with 9 Zr (Zr–P/Te–Zr 136 to 179°). Through its 3 P and 3 Te, Zr3 shares edges with 9 Zr, and corners with 3 Zr (Zr–P–Zr 179°).", "The strongest bonds, judged by their lengths, form layers, and the shortest contact between those is Te–Te at 3.97 Å.", "The formation energy is relative to ω-Zr (lower in r²SCAN+rVV10 than its usual form), black P (measured enthalpies usually start from red P or else from white P, which lies higher) and trigonal Te.", "No lower state came from starting with parallel spins.", "Its electrons could fill whole bands, but these overlap the next by at least 0.73 eV."]}, "run_times": {"relaxation_and_ground_state": ["The learned potential PET-MAD, first guess at the structure, which DFT may not use (11 atoms): 9 s on 4 vCPUs (Intel Xeon).", "r²SCAN+rVV10 single point, 2 runs (11 atoms): 17 s (49 k-points, spin-polarised) and 28 s (169 k-points, light settings) on 4 vCPUs (AMD EPYC).", "r²SCAN+rVV10 single point, 2 runs (11 atoms, 169 k-points, spin-polarised, light settings): 8 to 9 s each on 16 vCPUs (AMD EPYC).", "r²SCAN+rVV10 relaxation, 2 runs (11 atoms): 14 s (338 k-points, 4 steps) and 20 s (196 k-points, 7 steps) on 16 vCPUs (AMD EPYC).", "r²SCAN+rVV10 single point with band energies, 4 runs (11 atoms, 200 k-points): from 7 s (bands at 35 k-points) to 26 s (bands at 308 k-points) on 16 vCPUs (AMD EPYC), summing to 52 s.", "r²SCAN+rVV10 single point with density of states (11 atoms, 100 k-points, 800-point k-mesh for the density of states): 9 s on 16 vCPUs (AMD EPYC).", "r²SCAN+rVV10+SOC single point with density of states (11 atoms, 100 k-points, 800-point k-mesh for the density of states): 21 s on 16 vCPUs (AMD EPYC).", "Together these used 39 vCPU-minutes."]}}